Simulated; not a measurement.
{"formula": "FeAl", "space_group": "Cm", "property": "magnetic ground state among collinear orders", "method": {"name": "r²SCAN", "program": "dft", "known_error": "On metals of V to Ni other than oxides and halides in our tests, it told rightly whether a magnet has a net moment or is an antiferromagnet in 82 of 96, made strong magnets' net moments 14% too large on average, and gave moments to 13 of 22 that have no magnetic order. Its competing phases and elements may have used any of our builds. Put on one zero, their energies agreed within 0.13 meV per atom in nine of ten, but about one magnetic run in fifty ended in another state."}, "notes": ["The moments are spins alone, and a site's is that within a sphere whose radius is about 0.4 of its atom's shortest bond.", "A label such as Fe1 counts that element's sites, in the structure's order.", "r²SCAN puts the magnetic metals Cr, Fe and Co too low in energy beside many of their compounds, so one that has been made can seem unstable, most of all where that element is among its competing phases.", "Plain r²SCAN's moments in the antiferromagnetic metals that we tested were about right where the measured ones are large, but 1 to 2 μB too high where those are about 2 μB or less. Plain r²SCAN also gives moments, small or large, to many metals that have no magnetic order."], "caution": "Some of these results are doubtful; see the notes after them.", "values": {"magnetic_order": "antiferromagnetic", "kind_of_order_is_decided_in_this_method": true, "net_moment_μB_per_formula_unit": 0.0, "site_moments_μB": {"Fe1": [2.34, -2.34], "Fe2": [2.41, -2.41], "Fe3": [2.71, -2.71], "Al2": [0.08, -0.08], "Al3": [0.03, -0.03]}, "list_of_orders": [{"order": "the ground state's order (spins opposed in none of the Fe1–Fe3 pairs at 2.41 Å, none at 3.10 Å and all of the Fe1–Fe2 pairs at 3.20 Å)", "energy_meV_per_magnetic_atom": -6.0}, {"order": "parallel spins", "energy_meV_per_magnetic_atom": 0}, {"order": "spins opposed in none of the Fe1–Fe3 pairs at 2.41 Å, all at 3.10 Å and none of the Fe1–Fe2 pairs at 3.20 Å", "energy_meV_per_magnetic_atom": 22}, {"order": "spins opposed in all of the Fe1–Fe3 pairs at 2.41 Å, none at 3.10 Å and none of the Fe1–Fe2 pairs at 3.20 Å", "energy_meV_per_magnetic_atom": 187}]}, "structure": {"cell": {"a": 8.989, "b": 2.957, "c": 6.214, "beta": 110.2}, "sites": [["Fe", "2a", 0, 0, 0], ["Fe", "2a", 0.0229, 0, 0.5036], ["Fe", "2a", 0.3673, 0, 0.1867], ["Al", "2a", 0.3565, 0, 0.6655], ["Al", "2a", 0.675, 0, 0.3123], ["Al", "2a", 0.6784, 0, 0.8566]], "relaxed_in": "r²SCAN", "starting_structure": "a calculated one from the Alexandria database"}, "ground_state": {"method": "r²SCAN", "program": "dft", "energy_above_hull_meV_per_atom": 43}, "notes_on_the_results": {"notes": ["By their coarse meshes of k-points, the list's energies can be several meV off.", "Another structure of this formula, one built by analogy with a form of FeGa, in space group R-3m, lies 32 meV per atom below the crystal.", "Spins are parallel out to 3.10 Å, and opposed in all of the Fe1–Fe2 pairs at 3.16 Å and in none of the Fe2–Fe3 pairs at 4.20 Å. The spins form (001) layers 1.1 to 2.9 Å apart, three up and three down.", "This is the lowest state found from 30 collinear starts. The list's distances and energies, per Fe, are from rougher runs with fewer k-points, on the structure relaxed from parallel spins. With the two compared states relaxed and with the full k-points, this state lies 10.5 meV per Fe below parallel spins. The list leaves out further states, from +34 up."]}}